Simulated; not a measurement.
{"formula": "CoAl2Se4", "space_group": "R-3m", "property": "altermagnetism and spin splitting", "method": {"name": "r²SCAN+rVV10", "program": "dft", "known_error": "Its classing of a given order agreed with a second analysis for all 137 antiferromagnets in our tests, so it is as sure as the calculated order and structure."}, "notes": ["These values belong to the calculated collinear order, which may well not be the real one, and another order would have others.", "The remaining notes are on the crystal's structure and ground state.", "Without a U, the gap in r²SCAN+rVV10 of a compound with moments on an open d shell can be several times too narrow.", "r²SCAN+rVV10 can choose the wrong magnetic order, or give one to a crystal that really has none.", "r²SCAN puts the magnetic metals Cr, Fe and Co too low in energy beside many of their compounds, so this crystal's energy above the hull may be too high."], "caution": "The crystal's structure or ground state is in some doubt; see the notes after the results.", "values": {"is_altermagnet": false, "largest_spin_moment_within_a_sphere_μB": 2.42}, "structure": {"cell": {"a": 3.796, "c": 38.435}, "sites": [["Co", "3a", 0, 0, 0], ["Al", "6c", 0, 0, 0.2388], ["Se", "6c", 0, 0, 0.1229], ["Se", "6c", 0, 0, 0.2989]], "relaxed_in": "r²SCAN+rVV10", "starting_structure": "a calculated one from the Alexandria database"}, "ground_state": {"method": "r²SCAN+rVV10", "program": "dft", "energy_above_hull_meV_per_atom": 42, "magnetic_order": "antiferromagnetic", "kind_of_order_is_decided_in_this_method": false}, "notes_on_the_results": {"notes": ["In the calculated order, spins are opposed in 2/3 of the Co–Co pairs at 3.80 Å. The real crystal's pattern can be another.", "It isn't an altermagnet, since a translation takes one spin's atoms to the other's, which makes the two spins' bands the same at every k-point. None of the orders that were searched is one.", "The remaining notes are on the crystal's structure and ground state.", "The magnetic order is undecided, since the states that were compared may fill their orbitals differently.", "In its magnetic order, a distortion strains the crystal by up to 0.5% and shifts atoms by up to 0.02 Å, which is averaged out in the structure that is given."]}}